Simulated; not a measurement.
{"formula": "Hg3RuF6", "space_group": "P-31m", "property": "Bader charges", "method": {"name": "r²SCAN, with Bader's analysis of the density", "program": "our DFT code", "known_error": "In our tests on over 100 crystals, our DFT code's and VASP's mean charges of an element differed by 0.01 e in the median, and by about 0.3 e at most, in perchlorates, where our DFT code's match a calculation with all the electrons."}, "notes": ["A Bader charge is not an oxidation state: in a salt it's usually smaller, and in an alloy it also counts how the atoms share the space.", "Our own script averages the atoms' charges, and gives any maximum of the density on a bond between two like atoms of a non-metal or metalloid to those atoms.", "Electrons between the atoms, as in an electride, count as an atom's unless the density has a maximum there.", "The values leave out spin–orbit coupling.", "The remaining notes are on the crystal's structure and ground state.", "Without a U, r²SCAN can turn an insulating oxide or halide with moments into a metal.", "The magnetic orders were compared without spin–orbit coupling, which is strong on Ru, and can change which is lowest.", "r²SCAN can give a metal moments that are too large, or that the real one lacks, and can choose the wrong order."], "caution": "The crystal's structure or ground state is in some doubt; see the notes after the results.", "structure": {"cell": {"a": 5.101, "c": 7.287}, "sites": [["Hg", "1a", 0, 0, 0], ["Hg", "2c", "1/3", "2/3", 0], ["Ru", "1b", 0, 0, 0.5], ["F", "6k", 0.2954, 0, 0.3463]], "relaxed_in": "r²SCAN", "starting_structure": "a calculated one from the Alexandria database"}, "values": {"mean_charges_e": {"Hg": 0.35, "Ru": 2.49, "F": -0.59}, "mean_basin_volumes_Å3": {"Hg": 22.8, "Ru": 9.4, "F": 14.4}}, "ground_state": {"method": "r²SCAN", "program": "our DFT code", "energy_above_hull_meV_per_atom": 39, "magnetic_order": "antiferromagnetic", "kind_of_order_is_decided_in_this_method": false}, "notes_on_the_results": {"notes": ["The remaining notes are on the crystal's structure and ground state.", "The magnetic order is undecided, since the lowest states are too close to rank with confidence."]}, "run_times": {"this_property": ["Our DFT code, r²SCAN single point with Bader charges (20 atoms, 300 k-points, spin-polarised): 68 s on 16 vCPUs (Intel Xeon)."]}}